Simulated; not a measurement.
{"formula": "Tl3BSe3", "space_group": "P2_1/m", "property": "point defect", "of": {"defect": "interstitial B"}, "method": {"name": "DD-RSH-CAM supercell at one k-point, with the atoms held where r²SCAN+rVV10 left them after a search in PBEsol, and corrected for its size", "program": "VASP 6.6.1, with our DFT code for the band gap and the permittivities, our DFT code for the step to the valence-band top, and pydefect 0.10.1 for the correction", "known_error": "This sort of defect wasn't checked systematically, but donors' levels deeper than 0.1 eV were 0.4 eV from measured ones on average, and anion vacancies' 0.2 eV. Any check of this hybrid's levels against measurement, here or in the notes, used r²SCAN's step from the supercell's highest filled level to the valence-band top. None was repeated with the hybrid's own step, which is used here. That step is calculated in our DFT code, and is taken to be the same in VASP."}, "notes": ["Each charge's spin was chosen at a k-point that splits degenerate levels, and in PBEsol unless another came close there, so a higher one may be the true one. Only its likeliest places were calculated, so a lower one may have been missed. Only the nearest neighbours are listed, so longer bonds may be left out.", "The remaining notes are on the crystal's structure and ground state.", "Without spin–orbit coupling, a narrow gap in r²SCAN+rVV10 of a compound of Sb, Te, Hg or Tl can be too wide as well as too narrow.", "With spin–orbit coupling a gap in r²SCAN+rVV10 is usually too narrow, so it needn't be nearer the real one than the gap without."], "values": {"host_band_gap_eV": 1.3, "stable_charges": [3, 1, 0, -1], "further_charges_may_be_stable": true, "transition_levels": [{"charges": "+3/+1", "above_valence_band_eV": 0.37, "below_conduction_band_eV": 0.93}, {"charges": "+1/0", "above_valence_band_eV": 0.69, "below_conduction_band_eV": 0.61}, {"charges": "0/-1", "above_valence_band_eV": 0.96, "below_conduction_band_eV": 0.34}]}, "structure": {"cell": {"a": 5.546, "b": 10.098, "c": 6.832, "beta": 97.01}, "sites": [["Tl", "2e", 0.1921, 0.25, 0.0201], ["Tl", "4f", 0.2679, 0.5571, 0.6672], ["B", "2e", 0.6071, 0.25, 0.7389], ["Se", "2e", 0.3106, 0.25, 0.5519], ["Se", "4f", 0.2456, 0.5822, 0.1669]], "relaxed_in": "r²SCAN+rVV10", "starting_structure": "a measured one from the Crystallography Open Database"}, "ground_state": {"method": "r²SCAN+rVV10", "program": "our DFT code", "energy_above_hull_meV_per_atom": 0, "magnetic_order": "none"}, "notes_on_the_results": {"notes": ["Charges from +3 to −1 were calculated, in a supercell of 56 atoms whose images lie 12.2 Å apart. There, at one mean-value k-point, away from Γ, VASP relaxed about 27 defect structures with PBEsol, and then, with r²SCAN+rVV10, the best at each charge that the defect held. A relaxation stops, often at its first step in the second functional, once it is predicted to gain under 4 meV more in the first or 8 meV in the second, and that gain is counted. One that runs out of steps may have up to 50 meV left. The size correction (after Kumagai and Oba) uses a static permittivity of 22 to 32 by axis.", "VASP then ran DD-RSH-CAM on six of the defect's structures and on the perfect cell, with the atoms held. Those are the states that were stable in r²SCAN or might become so, and the hybrid hasn't tested any other charge. The valence-band top is the perfect cell's highest level, moved by DD-RSH-CAM's own step from its k-point to the true top, and the gap of 1.3 eV is DD-RSH-CAM's by our DFT code. These values leave out spin–orbit coupling, which narrows the ground state's gap by 0.14 eV. The step from the perfect cell's highest filled level to the valence-band top is 0.38 eV, by two DD-RSH-CAM runs in our DFT code on r²SCAN+rVV10's structures: the perfect supercell at its one k-point, and the crystal's own cell on a k-mesh. Having only one k-point shifts that level, usually downwards through the exact exchange, and counting the step from it cancels that error. DD-RSH-CAM's share of exact exchange falls from 100% at short range to 11% at long range, which is the inverse of the crystal's electronic permittivity, and is half way between at 0.4 Å.", "As the Fermi level rises through the gap, the defect's charge goes from +3 to +1, then 0, then −1. (+3/+1) lies 0.37 eV above the valence-band top and 0.93 eV below the conduction-band bottom. It takes more than one electron at once, but there the charge +2 lies 0.04 eV higher, so near that a negative U isn't shown. (+1/0) lies 0.69 eV above the valence-band top and 0.61 eV below the conduction-band bottom. (0/−1) lies 0.96 eV above the valence-band top and 0.34 eV below the conduction-band bottom.", "At a charge of +3, it has 3 Se at 1.99 Å and 1 B at 2.23 Å, and one Tl atom has moved 1.1 Å away from it. At a charge of +1, it has 1 B at 1.60 Å and 1 Se at 1.76 Å, and one Se atom has moved 1.1 Å away from it. At a charge of 0, with one unpaired electron and 37% of the atoms' spin on one B, it has 1 B at 1.62 Å and 1 Se at 1.87 Å. At a charge of −1, it has 1 B at 1.63 Å and 1 Se at 1.92 Å.", "The search started with this B in the crystal's open spaces, in a bond, and sharing a site with an atom of each element, though the outermost charges may have begun only in the open spaces. Where that left a charge with several likely forms, r²SCAN+rVV10 relaxed each, and chose among them. At +2 the hybrid was also run on a form or spin that lay a little higher, and took the lower by its own energies. A lower form that none of the starts leads to isn't ruled out."]}, "run_times": {"this_property": ["Our DFT code, r²SCAN DFPT permittivity and Born charges with their ground state (14 atoms, 60 k-points, further k-points of its own for the field's response): 1.8 min on 16 vCPUs (AMD EPYC).", "Our DFT code, RPA@r²SCAN dielectric matrix at one q-point with its ground state (14 atoms, 2 k-points, 1,584 empty bands, 150 eV screening cutoff): 37 s on 16 vCPUs (AMD EPYC).", "Our DFT code, DD-RSH-CAM single point (14 atoms, 40 k-points): 2.1 min on 16 vCPUs (AMD EPYC).", "Our DFT code, DD-RSH-CAM's screened stand-in single point with band energies (14 atoms, 40 k-points, bands at 5 k-points): 3.8 min on 16 vCPUs (AMD EPYC).", "Our DFT code, r²SCAN single point (14 atoms, 24 k-points): 13 s on 4 vCPUs (AMD EPYC).", "Our DFT code, r²SCAN single point (14 atoms, 108 k-points): 11 s on 16 vCPUs (AMD EPYC).", "Our DFT code, r²SCAN single point with band energies, 3 runs (14 atoms, 24 k-points): from 10 s (bands at 57 k-points) to 13 s (bands at 78 k-points) on 16 vCPUs (AMD EPYC), summing to 33 s.", "Our DFT code, HSE06 single point with band energies (14 atoms, 40 k-points, bands at 5 k-points): 4.2 min on 16 vCPUs (AMD EPYC).", "Our DFT code, r²SCAN single point with band energies (14 atoms, 72 k-points, bands at 4 k-points): 17 s on 4 vCPUs (AMD EPYC).", "Our DFT code, r²SCAN DFPT Γ-point phonons, permittivity and Born charges with their ground state (14 atoms, 60 k-points, further k-points of its own for the field's response): 2.7 min on 16 vCPUs (AMD EPYC).", "pydefect, finite-size charge corrections, 40 runs: 2 to 3 s each on 4 vCPUs, summing to 98 s.", "Our DFT code, DD-RSH-CAM single point of the perfect supercell for the step to the valence-band top (56 atoms, 1 k-point): 14 s on 16 vCPUs (Intel Xeon).", "Our DFT code, DD-RSH-CAM single point with band edges for the step to the valence-band top (14 atoms, 60 k-points): 23 s on 16 vCPUs (Intel Xeon).", "Its runs, timed or not, include those on the perfect crystal, and the semilocal search for the defect's structures."]}}